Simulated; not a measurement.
{"formula": "TiIrO4", "space_group": "Pc", "property": "magnetic ground state among collinear orders", "method": {"name": "r²SCAN", "program": "dft", "known_error": "On insulators without a U in our tests, it told rightly whether a magnet has a net moment or is an antiferromagnet in 124 of 135, missed measured ordered moments by 0.4 μB on average, and gave an order to 9 of 22 that really have none. Its competing phases and elements may have used any of our builds. Put on one zero, their energies agreed within 0.13 meV per atom in nine of ten, but about one magnetic run in fifty ended in another state."}, "notes": ["The moments are spins alone, and a site's is that within a sphere whose radius is about 0.4 of its atom's shortest bond. That holds only a third to three quarters of a 4d or 5d ion's spin.", "A label such as Ir1 counts that element's sites, in the structure's order.", "The values leave out spin–orbit coupling.", "The magnetic orders were compared without spin–orbit coupling, which is strong on Ir, and can change which is lowest."], "caution": "Some of these results are doubtful; see the notes after them.", "structure": {"cell": {"a": 5.492, "b": 9.224, "c": 5.503, "beta": 114.04}, "sites": [["Ti", "2a", 0, 0.1213, 0], ["Ti", "2a", 0.4773, 0.3708, 0.9505], ["Ir", "2a", 0.4986, 0.1271, 0.4768], ["Ir", "2a", 0.9937, 0.3777, 0.489], ["O", "2a", 0.1372, 0.2279, 0.3287], ["O", "2a", 0.1508, 0.2734, 0.8436], ["O", "2a", 0.3421, 0.0236, 0.1188], ["O", "2a", 0.3526, 0.4781, 0.635], ["O", "2a", 0.6418, 0.2778, 0.3243], ["O", "2a", 0.6551, 0.2225, 0.8342], ["O", "2a", 0.8366, 0.4731, 0.1329], ["O", "2a", 0.8519, 0.0282, 0.6423]], "relaxed_in": "r²SCAN", "starting_structure": "a calculated one from the Alexandria database"}, "values": {"magnetic_order": "antiferromagnetic", "net_moment_μB_per_formula_unit": 0.0, "site_moments_μB": {"Ir1": [0.31, -0.31, 0.25, -0.25], "Ir2": [0.42, -0.42, 0.34, -0.34], "O2": [0.02, -0.02], "O3": [0.07, -0.07], "O7": [0.15, -0.15], "O5": [0.15, -0.15, 0.1, -0.1], "O1": [0.07, -0.07]}, "with_spin_orbit": null, "without_it_on_the_same_k_points": null, "list_of_orders_from_another_structure_or_filling": [{"order": "parallel spins", "energy_meV_per_magnetic_atom": 0}, {"order": "spins opposed in 1/4 of the Ir–Ir pairs at 3.58 Å and half at 5.50 Å", "energy_meV_per_magnetic_atom": 5.3}, {"order": "spins opposed in half of the Ir–Ir pairs at 3.58 Å and all at 5.50 Å", "energy_meV_per_magnetic_atom": 5.5}, {"order": "the ground state's order (spins opposed in half of the Ir–Ir pairs at 3.58 Å and half at 5.50 Å)", "energy_meV_per_magnetic_atom": 6.0}, {"order": "spins opposed in all of the Ir–Ir pairs at 3.58 Å and none at 5.50 Å", "energy_meV_per_magnetic_atom": 15.1}]}, "ground_state": {"method": "r²SCAN", "program": "dft", "energy_above_hull_meV_per_atom": 67}, "notes_on_the_results": {"notes": ["By their coarse meshes of k-points, the list's energies can be several meV off.", "The runs in the list of orders had another structure, spin state or filling of the orbitals than the ground state, so their energies don't measure the coupling of its spins.", "The crystal's relaxation began in space group I4_1md with 12 atoms in the primitive cell, and didn't keep that symmetry.", "The magnetic order is undecided, since the lowest states are too close to rank with confidence. One of them has a net moment of 0.9 μB per formula unit, and the values are for another. Spins are opposed in half of the Ir1–Ir2 pairs at 3.55 Å and in none of the Ir2–Ir2 pairs at 3.56 Å. The spins form (1 −2 0) layers 1.7 Å apart, two up and two down. In the usual tetragonal axes of the undistorted crystal, they are (312) layers.", "No state is clearly lower than this one, of those found from ten collinear starts. The list's distances and energies, per Ir, are from rougher runs with fewer k-points, on the structure to which parallel spins first relaxed. With the two compared states relaxed and with the full k-points, this state lies 2.4 meV per Ir above parallel spins. That is within these runs' error. The list leaves out further states, from +11.6 up.", "This order ends lower than in the list, after a relaxation that shifts atoms by up to 0.14 Å.", "Parallel spins gain 6.7 meV per Ir when they are relaxed from this order's own structure. The comparison of the orders is with that state, on a finer k-mesh than the other final runs', on whose own mesh it lies 2.6 meV per Ir below this one.", "Without a U, the gap in r²SCAN of a compound with moments on an open d shell can be several times too narrow."]}}